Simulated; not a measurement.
{"formula": "Ni2B", "space_group": "P-1", "property": "electric field gradients and quadrupole couplings", "method": {"name": "r²SCAN", "program": "our DFT code", "known_error": "In our tests on 74 crystals, 83 quadrupole couplings of various elements lay typically 10% from the measured ones, and within 25% four times in five, though small ones can be far off."}, "notes": ["The gradients are for atoms at rest. Vzz is the tensor's principal value of largest size. A coupling is the size of eQVzz/h, for the isotope's tabulated quadrupole moment Q (Stone, IAEA, INDC(NDS)-0833, 2021). A site's number counts its element's sites in the structure's order."], "caution": "Some of these results are doubtful; see the notes after them.", "values": {"sites": {"Ni1": {"Vzz_1e21_V_per_m2": 2.24, "asymmetry": 0.04, "isotope": "61Ni", "quadrupole_coupling_size_MHz": 8.77, "highest_NQR_line_MHz": 4.39}, "Ni2": {"Vzz_1e21_V_per_m2": -1.25, "asymmetry": 0.7, "isotope": "61Ni", "quadrupole_coupling_size_MHz": 4.88, "highest_NQR_line_MHz": 2.63}, "B": {"Vzz_1e21_V_per_m2": 0.17, "asymmetry": 0.9, "Vzz_axis": "at 69° to its shortest bond (to B)", "isotope": "11B", "quadrupole_coupling_size_MHz": 0.162, "highest_NQR_line_MHz": 0.092}}}, "structure": {"cell": {"a": 3.892, "b": 3.91, "c": 3.918, "alpha": 103.25, "beta": 102.05, "gamma": 97.4}, "sites": [["Ni", "2i", 0.0539, 0.3051, 0.2222], ["Ni", "2i", 0.4485, 0.189, 0.7872], ["B", "2i", 0.408, 0.6603, 0.6448]], "relaxed_in": "r²SCAN", "starting_structure": "a calculated one from the Alexandria database"}, "ground_state": {"method": "r²SCAN", "program": "our DFT code", "energy_above_hull_meV_per_atom": 93, "magnetic_order": "none"}, "notes_on_the_results": {"notes": ["By Löwdin's projections, B's p orbital along the axis of Vzz holds 0.97 electrons, and the two across it 0.96 each on average. These counts move charge from anions to cations, so they compare only between sites with like neighbours, and to about 0.03 electron. In our tests an imbalance of under 0.2 electron followed the gradient poorly.", "The gradient at Ni1 and Ni2 is less sure than the known error says. In our repeats of gradients over 0.3 × 10²¹ V/m² that passed our other checks, our DFT code's and VASP's sizes differed by over a quarter at 17 of 48 sites of Ni and 12 of 44 of Ir, against 4% of all others.", "At Ni1 and Ni2, a coarser mesh of k-points may change the gradient by up to a quarter, or by 0.04 × 10²¹ V/m² where it is small.", "Where the asymmetry is near 1, Vzz's sign and axis say little.", "The remaining notes are on the crystal's structure and ground state.", "The crystal lies 93 meV per atom above another structure of this formula, a measured one (COD 1511265) in space group I4/mcm."]}, "run_times": {"this_property": ["Our DFT code, r²SCAN single point with electric field gradients, 2 runs (6 atoms): 40 s (3,640 k-points) and 1.7 min (7,560 k-points) on 16 vCPUs (Intel Xeon).", "Our DFT code, r²SCAN single point (6 atoms, 1,638 k-points): 23 s on 16 vCPUs (Intel Xeon).", "Together these used 45 vCPU-minutes."]}}